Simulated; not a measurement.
{"formula": "CsRbCd2Sb2", "space_group": "P-3m1", "property": "Mössbauer parameters", "of": {"nucleus": "121Sb"}, "method": {"name": "r²SCAN+rVV10", "program": "dft", "known_error": "In our tests its isomer shifts missed 16 measured ones by 0.5 mm/s on average, and its quadrupole couplings missed 83 measured ones of various elements, three of them Sb's, by 10% in the median."}, "notes": ["The parameters are for atoms at rest. Velocities are for the γ ray of 37.13 keV. The coupling is eQVzz, for the ground level's tabulated quadrupole moment Q of −543 mb (Stone, IAEA, INDC(NDS)-0833, 2021).", "The isomer shift is against InSb, from the density at the nucleus by a straight line that is fitted to the measured shifts of 16 sites. In our tests that line put InSb itself at +0.47 mm/s, and not at zero. How well it ranks similar crystals hasn't been tested.", "Spin–orbit coupling is left out, which can move the gradients at and beside Sb. In our tests it moved some heavy elements' by next to nothing, and Bi's in Bi₂Se₃ by over half.", "The remaining notes are on the crystal's structure and ground state.", "The ground state's two gaps alone don't show whether spin–orbit coupling has inverted the bands.", "With spin–orbit coupling a gap in r²SCAN+rVV10 is usually too narrow, unless the bands are inverted, so it needn't be nearer the real one than the gap without."], "caution": "The crystal's structure or ground state is in some doubt; see the notes after the results.", "values": {"sites": {"Sb": {"isomer_shift_mm_per_s": 0.89, "quadrupole_coupling_mm_per_s": 8.05, "Vzz_1e21_V_per_m2": -18.4, "asymmetry": 0, "Vzz_axis": "along c"}}}, "structure": {"cell": {"a": 4.839, "c": 11.241}, "sites": [["Cs", "1a", 0, 0, 0], ["Rb", "1b", 0, 0, 0.5], ["Cd", "2d", "1/3", "2/3", 0.2628], ["Sb", "2d", "1/3", "2/3", 0.7405]], "relaxed_in": "r²SCAN+rVV10", "starting_structure": "a calculated one from the Open Quantum Materials Database"}, "ground_state": {"method": "r²SCAN+rVV10", "program": "dft", "energy_above_hull_meV_per_atom": 15, "magnetic_order": "none"}, "notes_on_the_results": {"notes": ["By Löwdin's projections, Sb's valence shell holds 1.75 s and 4.45 p electrons, of which the p orbital along the axis of Vzz holds 1.61 electrons, and the two across it 1.42 each on average. These counts move charge from anions to cations, so they compare only between sites with like neighbours, and to about 0.03 electron. In our tests an imbalance of under 0.2 electron followed the gradient poorly. In a few test crystals an s electron was worth about −19 mm/s of shift, and a p electron +1.", "The remaining notes are on the crystal's structure and ground state.", "In r²SCAN+rVV10, a gap as narrow as this crystal's is often half the real one, or less."]}, "run_times": {"this_property": ["r²SCAN+rVV10 single point with electric field gradients (6 atoms, 243 k-points): 15 s on 4 vCPUs (Intel Xeon).", "r²SCAN+rVV10 single point (6 atoms, 243 k-points): 22 s on 4 vCPUs (Intel Xeon).", "Together these used 2.5 vCPU-minutes."]}}